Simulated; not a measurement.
{"film": "amorphous Zr₂Al₂O₇", "guest": "Cs", "charge": "+1", "method": "Plane-wave PAW DFT in our DFT code, at Γ, in fixed periodic cells with one added atom of the guest. Many starts were proposed by a learned potential, and r²SCAN found every structure here, with a cutoff of 330 eV, coarse grids and a held total spin. Energies are single points at those structures, with a free spin and the program's search for lower electronic states, in r²SCAN, r²SCAN+rVV10 and PBEsol at 570 eV, and in HSE06 and DD-PBE0 at 510 eV. (The cutoffs are smooth, and the program's warnings quote their upper ends, 10% higher.) Another method may prefer another site, spin or path than r²SCAN's. DD-PBE0 is PBE0 with 1/ε∞ of exact exchange, here 0.26. A full shell with a wide gap was tested for a magnetic state only in r²SCAN. There is no spin–orbit coupling, and no thermal or zero-point term. A cell's highest filled and lowest empty Kohn–Sham levels are given where they lie at the guest, shifted for its images, which can put them outside the gap.", "cells": "The film is modelled by 6 periodic cells, with no surface, which were chosen from 8 for a low energy and a wide gap. First the learned potential PET-MAD-S 1.6 quenched them from the melt at a median rate of about 60 K/ps, with springs to keep hot anions from pairing. r²SCAN, in an earlier build of our DFT code, then aged each by keeping whichever of over 100 local disturbances lowered it, and r²SCAN+rVV10 relaxed it to zero stress. This record uses 2 of them.", "check_against_measurements": "This film and charge haven't been checked. In the method's main check, which it missed, singly charged ions' barriers in SiO₂ and As₂Se₃ were about a quarter too low. Six looser comparisons were from 56% too low to 31% too high, and four disputed or doubtful measurements were missed by factors of 2 to 9.", "known_errors": "Cells' barriers scatter by a median 21% of their mean. A missed chain leaves a barrier too high, and a missed site too low. Searched twice as hard from another seed, 11 barriers under 2.8 eV moved by a mean of 7% (37% at worst). Higher ones are usually too high: 11 moved by a mean of 12% (39% at worst), mostly downwards. The RPA, at r²SCAN's structures, differed from 113 full shells' barriers by a mean of 4%, and VASP's r²SCAN from 14 barriers by 1%. In cells four times as large, 9 barriers at charge +1 moved by a mean of 1.4%, and 3 other saddles weren't found again. Real films have rarer and deeper traps, and other defects, than a few small cells do.", "film_alone": {"atoms_in_a_cell": {"Al": 20, "O": 70, "Zr": 20}, "density_g_per_cm3": 4.74, "r²SCAN_permittivity_at_Γ_as_a_median_of_three_cells": {"static": 15.85, "optical": 3.91}, "gap_at_Γ_eV": {"r²SCAN": 4.27, "r²SCAN+rVV10": 4.26, "PBEsol": 3.74, "HSE06": 5.4, "DD-PBE0": 6.26}}, "definitions": "A cell's barrier is the highest top on the lowest chain of hops found that takes the guest from its lowest site to a site at least 10 Å away, and counts from the lowest site. The search, in r²SCAN, pulled the guest from the low sites in many directions, ran elastic bands between some of them, converged the saddles that mattered, and relaxed to both sides of each. The other methods were run only at the first site and r²SCAN's one or two highest tops, so they can miss their own highest. It's that atom's own barrier, with no field and no other defect. The charge is the whole cell's, and the barrier has no correction for its images. The film's strain energy is that of its atoms as they stand, with the guest taken away, over the untouched film. Its lasting change compares the last site with the first, each emptied and relaxed. Two of the film's atoms count as bonded up to 0.33 Å over their covalent radii's sum, unless both are Si, Ge, B or P and they share two or more N, O or C neighbours. A bond is listed as broken or made only if their distance also changes by over 0.5 Å, and a metal's contacts with metals, Si or Ge aren't listed.", "this_charge's_mean_energy_over_the_stablest_at_mid-gap_eV": {"r²SCAN": 0.0, "HSE06": 0.0}, "mean_barrier_eV": {"r²SCAN+rVV10": 8.55, "PBEsol": 7.63, "HSE06": 8.27}, "methods_spread_percent_of_r²SCAN's": 11, "methods_agree_on_the_cells'_order": true, "rates": {"about": "log₁₀ of the rate a second of such a move, from each method's mean barrier, with an assumed prefactor of 10¹³ a second, no field, and the film and the charge unchanged. An error of 0.2 eV is 1.5 powers of ten at 400 °C.", "100 °C": {"r²SCAN": -102.1, "r²SCAN+rVV10": -102.5, "PBEsol": -90.1, "HSE06": -98.7, "DD-PBE0": -99.1, "r²SCAN's_slowest_and_fastest_cells": [-105.1, -99.1]}, "400 °C": {"r²SCAN": -50.8, "r²SCAN+rVV10": -51.0, "PBEsol": -44.1, "HSE06": -48.9, "DD-PBE0": -49.1, "r²SCAN's_slowest_and_fastest_cells": [-52.5, -49.1]}}, "by_cell": {"cell 1": {"search": "3 paths that a learned potential proposed, 242 pulls and 16 bands met 84 sites and 14 converged saddles, in 13,223 force calls, of which the last 5,272 gained little or nothing.", "barrier_eV": {"r²SCAN+rVV10": 8.78, "PBEsol": 7.82, "HSE06": 8.41, "DD-PBE0": 8.45}, "r²SCAN": {"lowest_site": {"film's_bonds_changed": {"broken": {"Al–O": 6, "Zr–O": 10}, "made": {"Al–O": 8, "Zr–O": 12}}, "neighbours_Å": "O 2.70, O 2.74, O 2.75, O 2.76, O 2.79, O 2.99, O 3.12, O 3.16, O 3.22, O 3.33", "guest's_Bader_charge_e": 0.82, "cell's_moment_μB": 0, "film's_strain_energy_eV": 2.13, "atoms_within_3.6_Å_of_the_guest_xyz": "O 2.67 0.40 -0.12; O -1.27 -2.27 0.85; O 0.98 1.28 2.22; O -0.36 -2.00 -1.87; O -1.40 2.38 0.45; O -2.98 -0.11 0.24; Al 2.56 0.85 1.53; O 0.83 -0.28 -2.99; O -0.52 -1.02 2.95; O 0.53 2.33 -2.15; Zr -1.46 2.42 -1.62; Al 1.59 -1.75 -2.26; O -2.03 0.65 -2.56; Al -1.00 -0.74 -3.12; Zr -2.50 -1.07 2.09; O 2.34 -2.56 -0.81"}, "highest_top": {"distance_from_the_lowest_site_Å": 6.3, "film's_bonds_changed_since_then": {"broken": {"Al–O": 12, "Zr–O": 5}, "made": {"Al–O": 11, "Zr–O": 6}}, "neighbours_Å": "O 2.48, O 2.57, O 2.65, O 2.65, O 2.73, Al 2.76, Al 2.79, O 2.83, O 2.83, Al 2.94", "guest's_Bader_charge_e": 0.71, "cell's_moment_μB": 0, "highest_filled_level": {"over_the_film's_valence_edge_eV": -0.03, "share_on_the_guest": 0.09}, "film's_strain_energy_eV": 7.88, "atoms_within_3.6_Å_of_the_guest_xyz": "O 0.91 1.65 -1.61; O -2.44 0.61 -0.53; O -1.38 -0.35 2.23; O 0.35 -2.56 0.59; O 2.54 -0.89 -0.46; Al -0.44 -1.86 1.99; Al -1.74 -0.56 -2.10; O 2.22 1.34 1.12; O 1.26 -0.93 2.36; Al 2.61 -0.35 1.30; Al -0.89 2.41 -1.50; O -0.22 -0.95 -3.05; O -1.45 1.14 -2.65; O -2.19 -2.10 -1.30; Zr 1.63 -2.80 -0.79; O -0.41 3.31 -0.10; Zr 1.85 2.80 -0.12; Zr -3.11 0.73 1.56"}, "hops": [{"top_eV": 6.62, "top_is": "the highest point of a pull or a band, as no saddle converged", "neighbours_at_the_top_Å": "O 2.48, Al 2.57, O 2.62, O 2.65, Al 2.65, O 2.70, O 2.76, Al 2.78, O 2.89, O 2.95", "next_site_eV": 0.95, "neighbours_there_Å": "O 2.61, O 2.75, O 2.81, O 2.85, O 2.91, O 2.93, O 3.00, O 3.12, Zr 3.12, O 3.30, O 3.31", "guest_moves_Å": 0.2, "film's_largest_move_Å": 1.5}, {"top_eV": 8.18, "top_is": "the highest point of a pull or a band, as no saddle converged", "neighbours_at_the_top_Å": "O 2.29, O 2.66, O 2.69, O 2.70, Zr 2.73, Al 2.89, O 3.00, O 3.02, O 3.13, O 3.15", "next_site_eV": 4.48, "neighbours_there_Å": "O 2.51, O 2.63, O 2.66, O 2.88, O 2.90, O 2.94, Zr 3.05, O 3.11, O 3.23", "guest_moves_Å": 3.3, "film's_largest_move_Å": 2.6}, {"neighbours_at_the_top_Å": "O 2.48, O 2.57, O 2.65, O 2.65, O 2.73, Al 2.76, Al 2.79, O 2.83, O 2.83, Al 2.94", "next_site_eV": 4.75, "neighbours_there_Å": "O 2.66, O 2.71, O 2.80, O 2.87, Al 2.92, O 2.93, O 2.99, O 3.00, O 3.17, O 3.59", "guest_moves_Å": 3.7, "film's_largest_move_Å": 2.1, "lesser_sites_passed": 1}, {"top_eV": 7.57, "top_is": "the highest point of a pull or a band, as no saddle converged", "neighbours_at_the_top_Å": "O 2.42, O 2.65, Al 2.69, O 2.75, O 2.82, Zr 2.86, O 2.92, O 2.95, O 3.14, O 3.18, O 3.47", "next_site_eV": 4.63, "neighbours_there_Å": "O 2.61, O 2.70, O 2.74, O 2.75, Al 2.77, Al 2.78, O 2.83, O 2.93, O 2.95, O 3.01, O 3.12", "guest_moves_Å": 0.6, "film's_largest_move_Å": 1.8, "lesser_sites_passed": 1}, {"top_eV": 7.67, "neighbours_at_the_top_Å": "O 2.52, O 2.56, O 2.59, O 2.66, O 2.86, O 2.97, O 3.14, O 3.22", "next_site_eV": 7.59, "neighbours_there_Å": "O 2.56, O 2.58, O 2.61, O 2.66, O 2.77, O 2.81, Al 2.85, Zr 3.02, O 3.07, O 3.27", "guest_moves_Å": 3.2, "film's_largest_move_Å": 1.2}], "film's_bonds_changed_at_the_end": {"broken": {"Al–O": 13, "Zr–O": 11}, "made": {"Al–O": 13, "Zr–O": 9}}, "lasting_change_in_the_film_eV": 2.67}}, "cell 2": {"search": "207 pulls and 11 bands met 118 sites and 12 converged saddles, in 13,636 force calls, of which the last 4,939 gained little or nothing.", "barrier_eV": {"r²SCAN+rVV10": 8.32, "PBEsol": 7.45, "HSE06": 8.12, "DD-PBE0": 8.16}, "r²SCAN": {"lowest_site": {"film's_bonds_changed": {"broken": {"Al–O": 12, "Zr–O": 12}, "made": {"Al–O": 14, "Zr–O": 9}}, "neighbours_Å": "O 2.79, O 2.85, O 2.87, O 2.88, O 2.93, O 2.94, O 3.24, O 3.28, O 3.28, O 3.29", "guest's_Bader_charge_e": 0.83, "cell's_moment_μB": 0, "film's_strain_energy_eV": 0.85, "atoms_within_3.6_Å_of_the_guest_xyz": "O 1.28 0.47 -2.43; O 2.19 1.79 -0.30; O -2.13 -1.88 -0.38; O -0.43 2.35 -1.60; O -0.13 -2.43 1.64; O 1.92 0.32 2.20; O 0.09 3.07 1.04; Zr -2.13 -1.79 1.67; Al 0.97 3.05 -0.53; O -2.03 -0.07 -2.57; O 2.79 -1.50 0.85; O -2.55 0.15 2.07; Al -3.06 -0.75 -1.31; Zr 1.56 -1.68 2.61; Zr -0.50 1.06 -3.34"}, "highest_top": {"distance_from_the_lowest_site_Å": 7.4, "film's_bonds_changed_since_then": {"broken": {"Al–O": 7, "Zr–O": 4}, "made": {"Al–O": 8, "Zr–O": 5}}, "neighbours_Å": "O 2.45, O 2.51, O 2.57, O 2.60, O 2.77, O 2.81, Zr 2.82, O 2.96, O 3.19", "guest's_Bader_charge_e": 0.77, "cell's_moment_μB": 0, "film's_strain_energy_eV": 5.87, "atoms_within_3.6_Å_of_the_guest_xyz": "O 2.09 0.62 -1.12; O -1.06 -2.27 -0.10; O 1.87 0.47 1.70; O -2.44 0.47 0.75; O -0.49 2.53 -1.01; O 0.03 -1.03 -2.61; Zr -1.58 -0.68 2.23; Al 2.92 0.20 0.35; O -0.77 1.76 2.25; Al -0.65 2.89 0.77; Al -1.00 -2.27 -1.87; Al 1.75 -0.44 -2.58; O 1.32 2.84 0.58; Zr -3.22 0.09 -1.05; Zr 1.59 2.70 -1.54"}, "hops": [{"top_eV": 6.82, "neighbours_at_the_top_Å": "O 2.46, O 2.52, O 2.55, Al 2.71, O 2.74, O 2.78, Zr 3.06, Zr 3.08, Zr 3.08, O 3.15, O 3.20, O 3.23, O 3.33", "next_site_eV": 4.32, "neighbours_there_Å": "O 2.54, O 2.56, O 2.73, O 2.78, O 2.87, O 2.88, O 2.92, Zr 2.93, O 3.11, O 3.13, O 3.17, O 3.56", "guest_moves_Å": 7.5, "film's_largest_move_Å": 1.5}, {"top_eV": 7.68, "neighbours_at_the_top_Å": "O 2.49, O 2.53, O 2.54, O 2.60, O 2.71, O 2.77, Al 2.78, O 2.96, Zr 2.97, O 3.09, O 3.25", "next_site_eV": 7.48, "neighbours_there_Å": "O 2.47, O 2.50, O 2.57, O 2.64, O 2.65, O 2.67, Al 2.82, Zr 2.97, O 3.04, O 3.22", "guest_moves_Å": 0.9, "film's_largest_move_Å": 1.6, "lesser_sites_passed": 1}, {"neighbours_at_the_top_Å": "O 2.45, O 2.51, O 2.57, O 2.60, O 2.77, O 2.81, Zr 2.82, O 2.96, O 3.19", "next_site_eV": 1.01, "neighbours_there_Å": "O 2.77, O 2.81, O 2.82, O 2.90, O 3.10, O 3.24, O 3.26, O 3.26, O 3.27, O 3.36, Zr 3.40, O 3.42, O 3.44", "guest_moves_Å": 7.0, "film's_largest_move_Å": 1.3}], "film's_bonds_changed_at_the_end": {"broken": {"Al–O": 8, "Zr–O": 1}, "made": {"Al–O": 8, "Zr–O": 2}}, "lasting_change_in_the_film_eV": 0.92}}}, "doubts": ["Some of these results are doubtful; see the notes after them."], "notes_on_the_results": {"doubts": ["In cell 1 the guest leaves the film damaged, so a lower way probably exists, which may be a collective one."]}, "run_times": ["further relaxations at one charge, in r²SCAN at the searches' cutoff, in our DFT code, 2 runs (111 atoms): 55 to 75 s each on one H100.", "a stretch of the search for hops, in r²SCAN at the searches' cutoff, in our DFT code, 4 runs (111 atoms): 328 to 1,048 s each on one H100.", "searches for saddles and their ends with a learned potential, and not DFT, 4 runs (111 atoms): 716 to 954 s each on one shared H100.", "saddles from proposed paths, in r²SCAN at the searches' cutoff, in our DFT code (111 atoms): 86 s on one H100.", "single points in r²SCAN, with the search for lower states, in our DFT code, 7 runs (110 to 111 atoms): 166 to 670 s each on 8 vCPUs (AMD EPYC 9755).", "single points in r²SCAN, then r²SCAN+rVV10, then PBEsol, with the search for lower states, in our DFT code, 4 runs (111 atoms): 129 to 181 s each on 8 vCPUs (AMD EPYC 9755).", "single points in HSE06, then DD-PBE0, with the search for lower states, in our DFT code, 4 runs (111 atoms): 15 to 17 s each on one H100.", "relaxations of the film with the guest taken out, in r²SCAN at the searches' cutoff, in our DFT code, 2 runs (110 atoms): 256 to 353 s each on 4 vCPUs (AMD EPYC 9755)."]}